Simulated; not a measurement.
{"formula": "Pd6InSb", "space_group": "P-6m2", "property": "band gap", "method": {"name": "HSE06, without phonons or spin–orbit coupling, but for the values that name the coupling", "program": "dft", "known_error": "In our tests HSE06 closed several narrow gaps, of up to 0.3 eV, and an optical one of 0.75 eV. A zero can also be false where the real crystal has a lower symmetry."}, "structure": {"cell": {"a": 5.68, "c": 4.596}, "sites": [["Pd", "3j", 0.4997, 0.5003, 0], ["Pd", "3k", 0.8324, 0.1676, 0.5], ["In", "1a", 0, 0, 0], ["Sb", "1d", "1/3", "2/3", 0.5]], "relaxed_in": "r²SCAN", "starting_structure": "a calculated one from the Alexandria database"}, "values": {"band_gap_eV": 0.0, "band_gap_with_spin_orbit_eV": 0.0}, "ground_state": {"method": "r²SCAN", "program": "dft", "energy_above_hull_meV_per_atom": 27, "band_gap_eV": 0.0, "band_gap_with_spin_orbit_eV": 0.0, "magnetic_order": "none"}, "notes_on_the_results": {"notes": ["When HSE06 is made self-consistent with spin–orbit coupling, there is still no gap.", "The remaining notes are on the crystal's structure and ground state.", "Another structure of this formula, one built by analogy with a form of MgPd₆Sb, in space group P4/mmm, lies 22 meV per atom below the crystal."]}, "run_times": {"this_property": ["HSE06 single point with band energies (8 atoms, 150 k-points, bands at 6 k-points): 88 s on 16 vCPUs (AMD EPYC).", "r²SCAN+SOC single point with band energies (8 atoms, 252 k-points, with a search for the band edges over many further k-points): 13 s on 16 vCPUs (AMD EPYC).", "HSE06+SOC single point with band energies (8 atoms, 150 k-points, bands at 2 k-points): 3.1 min on 32 vCPUs (AMD EPYC).", "Together these used 2.1 vCPU-hours."]}}